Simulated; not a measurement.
{"formula": "Na3PuV2Se6", "space_group": "C2/m", "property": "relaxed structure and formation energy", "method": {"name": "r²SCAN", "program": "dft", "known_error": "On compounds of Pa to Cm in our tests, with or without rVV10, it missed over 50 measured formation enthalpies by 0.07 to 0.08 eV per atom and 147 volumes by 2.2% on average."}, "notes": ["A learned potential took the relaxation's first steps, and DFT finished it. No distortion of lower symmetry was looked for, except any that an order of spins or orbitals brings, so the crystal may be unstable against one.", "The values with spin–orbit coupling rest on a further run, with no atom moved and the spins started along c. All the others leave it out. With Pa to Cm we haven't tested the coupling's effect on the formation energy against measurement, and it can differ much between functionals and between programs.", "The hull is built from a list of measured and predicted phases of these elements, in the same method. Most of those were relaxed by a learned potential and then loosely by DFT, which in a few left the potential's cell as it was.", "In our tests the cohesive energies of 22 transition metals missed by 0.4 eV per atom on average, and a compound carries its elements' errors in proportion.", "In our tests the cohesive energies of Th to Cm missed by up to 1 eV per atom.", "The density takes Pu's mass number as 244.", "A label such as Na1 counts that element's sites, in the structure's order.", "Our list of phases has no other structure of this formula, so none was compared.", "A partly filled 5f shell has several states in r²SCAN, and a calculation can end in one that is up to 0.1 eV per atom above the lowest, with another gap and another ranking of the magnetic orders.", "The moments on plutonium are the spins alone, without the orbital moment, which opposes the spin and is usually as large or larger. The real moments on plutonium, and their order, may be quite different, or they may vanish. With five 5f electrons plutonium's real moment is about 1 μB at most, and with six it is zero, so a larger spin here doesn't mean a larger real moment.", "Plutonium has no stable isotope, so this crystal is radioactive.", "Its two gaps alone don't show whether spin–orbit coupling has inverted the bands.", "r²SCAN can choose the wrong magnetic order, or give one to a crystal that really has none."], "values": {"formation_energy_eV_per_atom": -1.361, "energy_above_hull_meV_per_atom": 6, "cohesive_energy_eV_per_atom": 3.94, "band_gap_eV": 0.11, "gap_is_direct": false, "least_direct_gap_eV": 0.16, "density_g_per_cm3": 5.45, "volume_Å3_per_atom": 22.57, "magnetic_order": "ferromagnetic", "kind_of_order_is_decided_in_this_method": true, "net_moment_μB_per_formula_unit": 9.0, "formation_energy_with_spin_orbit_eV_per_atom": -1.365, "band_gap_with_spin_orbit_eV": 0.14, "dimensions_of_bonding": 3, "is_polar": false, "nearest_neighbours_Å": {"V–Se": 2.63, "Pu–Se": 2.83, "Na–Se": 2.87}, "neighbours": {"Na1": "6 Se (2 at 2.87 and 4 at 3.05 Å) [NaSe₆ octahedron, angles 79 to 101°]", "Na2": "6 Se (2 at 2.90, 2 at 2.99 and 2 at 3.05 Å) [NaSe₆ octahedron, angles 78 to 102°]", "Pu": "6 Se at 2.83 Å [PuSe₆ octahedron, angles 85 to 95°]", "V": "6 Se at 2.63 Å [VSe₆ octahedron, angles 85 to 94°]", "Se1": "2 V at 2.63 Å, 1 Pu at 2.83 Å and 3 Na (1 at 2.87 and 2 at 2.99 Å)", "Se2": "2 V at 2.63 Å, 1 Pu at 2.83 Å and 3 Na (1 at 2.90 and 2 at 3.05 Å)"}, "shortest_distances_of_other_pairs_Å": {"Na–Na": 3.76, "Pu–V": 3.87, "V–V": 3.88}, "lowest_mixture_of_other_formulas": [{"formula": "NaVSe2", "space_group": "C2/m", "share_of_atoms": 0.667, "formation_energy_eV_per_atom": -1.151, "structure_is_by_analogy": true}, {"formula": "NaPuSe2", "space_group": "R-3m", "share_of_atoms": 0.333, "formation_energy_eV_per_atom": -1.799, "structure_is_by_analogy": true}], "energy_above_that_mixture_meV_per_atom": 6}, "structure": {"cell": {"a": 6.704, "b": 11.687, "c": 7.278, "beta": 108.22}, "sites": [["Na", "2a", 0, 0, 0], ["Na", "4g", 0, 0.3391, 0], ["Pu", "2d", 0, 0.5, 0.5], ["V", "4h", 0, 0.1663, 0.5], ["Se", "4i", 0.2161, 0, 0.7169], ["Se", "8j", 0.2496, 0.179, 0.2847]], "relaxed_in": "r²SCAN", "before_relaxation": {"source": "a calculated one from the Alexandria database", "space_group": "C2/m", "cell": {"a": 6.719, "b": 11.661, "c": 7.344, "beta": 108.07}, "sites": [["Na", "2a", 0, 0, 0], ["Na", "4g", 0, 0.3406, 0], ["Pu", "2d", 0, 0.5, 0.5], ["V", "4h", 0, 0.168, 0.5], ["Se", "4i", 0.2108, 0, 0.7122], ["Se", "8j", 0.2478, 0.1801, 0.2864]]}}, "notes_on_the_results": {"notes": ["Through its 6 Se, each Na shares edges with 6 Na, 2 Pu and 4 V, and corners with 2 Pu and 4 V. Through its 6 Se, Pu shares edges with 6 Na and 6 V, and corners with 6 Na. Through its 6 Se, V shares edges with 6 Na, 3 Pu and 3 V, and corners with 6 Na.", "The formation energy is relative to bcc Na, distorted δ-Pu (not its usual form, antiferromagnetic in r²SCAN, unlike the real metal), bcc V and trigonal Se.", "The band gap is indirect, from a point near k = (0, 0.33, 0.48) to a point near k = (0, 0.45, 0). Both edges of the gap belong to the majority spin. The least direct gap within one spin lies at a point near k = (0.04, 0.29, 0.43). r²SCAN puts the filled 5f levels of plutonium too high and the empty ones too low, so the real gap may be much wider than r²SCAN's. Here k is in the reciprocal axes of the conventional cell."]}, "run_times": {"relaxation_and_ground_state": ["The learned potential PET-OMat, first guess at the structure, which DFT may not use (12 atoms): 9 s on 4 vCPUs (AMD EPYC).", "r²SCAN single point, 7 runs (12 atoms, spin-polarised): from 55 s (48 k-points, light settings) to 5.0 min (45 k-points, light settings) on 4 vCPUs (Intel Xeon), summing to 13 min.", "r²SCAN single point, 17 runs (spin-polarised): from 37 s (24 atoms, 24 k-points, light settings) to 12 min (24 atoms, 192 k-points) on 16 vCPUs (Intel Xeon), summing to 53 min.", "r²SCAN single point (48 atoms, 40 k-points, spin-polarised): 23 min on 32 vCPUs (Intel Xeon).", "r²SCAN relaxation, 2 runs (spin-polarised, 6 steps): 3.9 min (12 atoms, 80 k-points) and 14 min (24 atoms, 90 k-points) on 16 vCPUs (Intel Xeon).", "r²SCAN single point with band energies, 4 runs (12 atoms, spin-polarised): from 81 s (45 k-points, bands at 18 k-points) to 4.7 min (160 k-points, bands at 38 k-points) on 16 vCPUs, summing to 14 min.", "r²SCAN+SOC single point with band energies, 2 runs (12 atoms, 45 k-points): 2.9 min (bands at 18 k-points) and 7.5 min (with a search for the band edges over many further k-points) on 16 vCPUs.", "Together these used 39 vCPU-hours."]}}